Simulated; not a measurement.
{"formula": "YMgIn", "space_group": "P-62m", "property": "Seebeck coefficient against doping and temperature", "of": {"carriers": "holes"}, "method": {"name": "Boltzmann equation at a constant relaxation time, on HSE06's bands with spin–orbit coupling, as our own script fitted them to its levels and r²SCAN's", "program": "The DFT code and BoltzTraP2 26.3.1", "known_error": "In our tests on five undoped semimetals at 300 K, it had the wrong sign in two, and missed the measured coefficients by 8 to 79 μV/K, while it gave another, Fe₂VAl, a false gap of about 1 eV. In later tests with the DFT code on ScAs and WSi₂, whose bands overlap by over 1 eV, it had the right signs, and missed their small coefficients by up to 7 μV/K. Our only test on a doped crystal whose bands overlap by over 0.1 eV in r²SCAN was Cu₃SbSe₄, which is really a semiconductor, and there it missed measured coefficients by up to 370 μV/K."}, "notes": ["BoltzTraP2 interpolated the bands from 627 k-points that symmetry leaves distinct, and misses further points near the edges by about 2 meV.", "Each mass is that of one parabolic band with as many holes and the same conductivity or Seebeck coefficient. Those are of the holes alone, and count the undoped crystal's own among them.", "The values without an axis are for grains of all orientations side by side.", "While one sign of carrier conducts, the coefficient depends on how the relaxation time changes with energy, and not on its length. The second set of values has scattering in proportion to the density of states, which in doped crystals missed measurements by more, nearly always falling short, and sometimes had the wrong sign. Among undoped semimetals it had the measured sign in CoSi, NbP, NbAs, TaAs and ScAs, but on r²SCAN's bands not in Fe₂VAl.", "Doping only moves the Fermi level in the static crystal's bands, which is crude at 10²¹ per cm³. Phonon drag and polarons are left out, and whether the crystal can be so doped or so heated isn't calculated."], "caution": "Some of these results are doubtful; see the notes after them.", "structure": {"cell": {"a": 7.523, "c": 4.666}, "sites": [["Y", "3f", 0.4341, 0, 0], ["Mg", "3g", 0.7587, 0, 0.5], ["In", "1a", 0, 0, 0], ["In", "2d", "1/3", "2/3", 0.5]], "relaxed_in": "r²SCAN", "starting_structure": "a calculated one from the Materials Project"}, "values": {"net_doping_per_cm3": [1e+18, 1e+19, 1e+20, 1e+21], "seebeck_coefficient_microvolt_per_K": {"300 K": [-9, -9, -8, 23], "600 K": [-19, -19, -17, 37], "900 K": [-23, -23, -19, 42]}, "seebeck_coefficient_with_scattering_by_density_of_states_microvolt_per_K": {"300 K": [13, 13, 12, -17], "600 K": [15, 15, 12, -24], "900 K": [14, 14, 10, -23]}, "seebeck_coefficient_by_axis_microvolt_per_K": {"a": {"300 K": [2, 2, 4, 13], "600 K": [-1, 0, 2, 31], "900 K": [-6, -6, -1, 45]}, "c": {"300 K": [-16, -16, -16, 34], "600 K": [-32, -32, -32, 44], "900 K": [-36, -36, -34, 39]}}, "conductivity_over_relaxation_time_1e18_per_ohm_m_s": {"300 K": [60, 59, 58, 56], "600 K": [60, 60, 58, 59], "900 K": [62, 62, 60, 63]}, "conductivity_over_relaxation_time_by_axis_1e18_per_ohm_m_s": {"a": {"300 K": [37, 37, 37, 45], "600 K": [38, 38, 38, 46], "900 K": [40, 40, 40, 49]}, "c": {"300 K": [100, 100, 99, 78], "600 K": [100, 100, 99, 84], "900 K": [100, 100, 100, 93]}}, "undoped_seebeck_coefficient_microvolt_per_K": {"300 K": -9, "600 K": -19, "900 K": -23}, "undoped_seebeck_coefficient_with_scattering_by_density_of_states_microvolt_per_K": {"300 K": 13, "600 K": 15, "900 K": 14}, "undoped_seebeck_coefficient_by_axis_microvolt_per_K": {"a": {"300 K": 2, "600 K": -1, "900 K": -6}, "c": {"300 K": -16, "600 K": -32, "900 K": -36}}, "undoped_conductivity_over_relaxation_time_1e18_per_ohm_m_s": {"300 K": 60, "600 K": 60, "900 K": 62}, "undoped_conductivity_over_relaxation_time_by_axis_1e18_per_ohm_m_s": {"a": {"300 K": 37, "600 K": 38, "900 K": 40}, "c": {"300 K": 100, "600 K": 100, "900 K": 100}}, "undoped_carriers_of_each_sign_per_cm3": {"300 K": 2.9e+20, "600 K": 3.2e+20, "900 K": 3.8e+20}, "fermi_level_below_the_valence_band_top_eV": {"300 K": [0.59, 0.59, 0.61, 0.87], "600 K": [0.6, 0.6, 0.62, 0.85], "900 K": [0.61, 0.61, 0.63, 0.83]}, "conductivity_mass_in_electron_masses": {"300 K": [0.32, 0.33, 0.34, 0.51], "600 K": [0.34, 0.34, 0.36, 0.51], "900 K": [0.38, 0.38, 0.39, 0.52]}, "seebeck_mass_in_electron_masses": {"300 K": [0.36, 0.36, 0.37, 0.82], "600 K": [0.38, 0.38, 0.39, 0.88], "900 K": [0.44, 0.44, 0.46, 0.88]}, "highest_power_factor_over_relaxation_time_1e10_W_per_m_K2_s": {"300 K": 2.9, "600 K": 8.0, "900 K": 11}, "doping_at_that_power_factor_per_cm3": {"300 K": 1e+21, "600 K": 1e+21, "900 K": 1e+21}, "seebeck_coefficient_at_that_power_factor_microvolt_per_K": {"300 K": 23, "600 K": 37, "900 K": 42}, "overlap_of_these_bands_eV": 0.8}, "ground_state": {"method": "r²SCAN", "program": "dft", "energy_above_hull_meV_per_atom": 0, "magnetic_order": "none"}, "notes_on_the_results": {"notes": ["The bands are r²SCAN's, corrected by a fit to HSE06's own levels at 39 k-points. Near the edges the fit misses a point that is left out of it by about 6 meV, on average.", "The bands have an overlap of 0.80 eV, against an overlap of 0.68 eV in r²SCAN with spin–orbit coupling. A narrow gap or an overlap can change much with the method, and these results with it.", "Within 0.3 eV of their top, the valence bands have maxima at Γ (one valley) and at Γ (one valley, 0.15 eV lower).", "If the real crystal has a gap, even HSE06 may leave it too narrow or closed, since the structure was relaxed without one, which can move the bonds that set it.", "The undoped crystal's own electrons and holes change the coefficient by 10 μV/K or more up to 10²⁰ per cm³ at 300 K, up to 10²¹ at 600 K and up to 10²¹ at 900 K, and the second set's often at heavier doping and lower temperature too. Those values, of which some even have their sign reversed, hang on the overlap, and on giving electrons and holes the same relaxation time.", "The undoped values hang on the overlap, and the coefficient above all on the assumption that electrons and holes have the same relaxation time. At 300, 600 and 900 K the two sets disagree even in its sign, so the bands alone don't settle it.", "The highest power factor is sought among the dopings of 10¹⁷ to 10²¹ per cm³ that give the coefficient the carriers' own sign, and leave the Fermi level within 0.5 eV of the overlap. At 300, 600 and 900 K it is still rising at one of those limits. At 300, 600 and 900 K its coefficient is under 100 μV/K in size, so the carriers' own conduction of heat would leave a poor thermoelectric."]}, "run_times": {"this_property": ["r²SCAN+SOC single point with band energies, 9 runs (9 atoms, 324 k-points): from 17 s (bands at 9 k-points) to 53 s (bands at 133 k-points) on 16 vCPUs (AMD EPYC), summing to 5.3 min.", "Gaussian-process model of a hybrid's correction to the bands, 3 runs: 4 to 5 s each on 4 vCPUs (Intel Xeon), summing to 14 s.", "HSE06+SOC single point with band energies, 2 runs (9 atoms, 36 k-points, light settings): 3.2 min (bands at 12 k-points) and 5.2 min (bands at 18 k-points) on 16 vCPUs (AMD EPYC).", "BoltzTraP2, band interpolation and Boltzmann transport (9 atoms, 26 bands, 627 irreducible k-points): 23 s on 4 vCPUs (Intel Xeon).", "BoltzTraP2, band interpolation and search for valleys (9 atoms, 26 bands, 627 irreducible k-points): 16 s on 4 vCPUs (Intel Xeon).", "Together these used 3.7 vCPU-hours."]}}